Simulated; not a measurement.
{"formula": "TiWSi", "space_group": "Pnma", "property": "Bader charges", "method": {"name": "r²SCAN, with Bader's analysis of the density", "program": "our DFT code", "known_error": "In our tests on over 100 crystals, our DFT code's and VASP's mean charges of an element differed by 0.01 e in the median, and by about 0.3 e at most, in perchlorates, where our DFT code's match a calculation with all the electrons."}, "notes": ["A Bader charge is not an oxidation state: in a salt it's usually smaller, and in an alloy it also counts how the atoms share the space.", "Our own script averages the atoms' charges, and gives any maximum of the density on a bond between two like atoms of a non-metal or metalloid to those atoms.", "Electrons between the atoms, as in an electride, count as an atom's unless the density has a maximum there.", "The values leave out spin–orbit coupling."], "values": {"mean_charges_e": {"Ti": 1.34, "W": -0.25, "Si": -1.08}, "mean_basin_volumes_Å3": {"Ti": 10.4, "W": 18.1, "Si": 17.0}}, "structure": {"cell": {"a": 6.705, "b": 3.369, "c": 8.057}, "sites": [["Ti", "4c", 0.0449, 0.25, 0.1676], ["W", "4c", 0.1356, 0.25, 0.5631], ["Si", "4c", 0.2491, 0.25, 0.8591]], "relaxed_in": "r²SCAN", "starting_structure": "a calculated one from the Alexandria database"}, "ground_state": {"method": "r²SCAN", "program": "our DFT code", "energy_above_hull_meV_per_atom": 10, "magnetic_order": "none"}, "run_times": {"this_property": ["Our DFT code, r²SCAN single point with Bader charges (12 atoms, 480 k-points): 55 s on 4 vCPUs (AMD EPYC)."]}}